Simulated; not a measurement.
{"formula": "Ti4Sn2C", "space_group": "I4/mmm", "property": "Mössbauer parameters", "of": {"nucleus": "119Sn"}, "method": {"name": "r²SCAN", "program": "dft", "known_error": "In our tests its isomer shifts missed 27 measured ones by 0.12 mm/s on average, and its splittings were typically a quarter off, and too large for tin(II)."}, "notes": ["The parameters are for atoms at rest. Velocities are for the γ ray of 23.87 keV. The splitting has the sign of eQVzz, for the excited level's tabulated quadrupole moment Q of −132 mb (Stone, IAEA, INDC(NDS)-0833, 2021).", "The isomer shift is against CaSnO₃ or SnO₂, from the density at the nucleus by a straight line that is fitted to the measured shifts of 27 sites. How well it ranks similar crystals hasn't been tested.", "Spin–orbit coupling is left out, which can move the gradients at and beside Sn. In our tests it moved some heavy elements' by next to nothing, and Bi's in Bi₂Se₃ by over half."], "values": {"sites": {"Sn": {"isomer_shift_mm_per_s": 1.75, "quadrupole_splitting_mm_per_s": 0.21, "Vzz_1e21_V_per_m2": -2.56, "asymmetry": 0, "Vzz_axis": "along c (towards a neighbouring Ti)"}}}, "structure": {"cell": {"a": 4.133, "c": 14.242}, "sites": [["Ti", "4c", 0, 0.5, 0], ["Ti", "4e", 0, 0, 0.1501], ["Sn", "4e", 0, 0, 0.3517], ["C", "2a", 0, 0, 0]], "relaxed_in": "r²SCAN", "starting_structure": "a calculated one from the Alexandria database"}, "ground_state": {"method": "r²SCAN", "program": "dft", "energy_above_hull_meV_per_atom": 43, "magnetic_order": "none"}, "notes_on_the_results": {"notes": ["By Löwdin's projections, Sn's valence shell holds 1.44 s and 3.27 p electrons, of which the p orbital along the axis of Vzz holds 1.12 electrons, and the two across it 1.07 each on average. These counts move charge from anions to cations, so they compare only between sites with like neighbours, and to about 0.03 electron. In our tests an imbalance of under 0.2 electron followed the gradient poorly. In a few test crystals an s electron was worth about +3.6 mm/s of shift, and a p electron −0.4."]}, "run_times": {"this_property": ["r²SCAN single point with electric field gradients (7 atoms, 3,200 k-points): 11 s on 16 vCPUs (AMD EPYC).", "r²SCAN single point with electric field gradients (7 atoms, 1,728 k-points): 24 s on 4 vCPUs (AMD EPYC).", "r²SCAN single point (7 atoms, 800 k-points): 14 s on 4 vCPUs (AMD EPYC).", "Together these used 5.5 vCPU-minutes."]}}